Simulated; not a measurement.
{"series": "dissociative adsorption, as the crystal changes (reaction: GeH₄(g) → GeH₃* + H*; face: (10-10); cover of the other sites: none; site: two top atoms that face each other across a trough)", "what_changes": "the crystal", "about": "These values are gathered from the members' own records, and the series may have further members that aren't given here. A pair of members is compared in the methods that have both. The methods disagree on it if two put it in opposite orders, each by more than any stated margin, and it's otherwise too close to tell if one is within that margin. Signs are counted likewise. A percentage is null where the mean size is within the margin. Agreement between methods doesn't show that they're right.", "quantities": [{"quantity": "the barrier from the lowest earlier minimum on the surface to the saddle, in eV", "methods_and_checks": ["Plane-wave PAW DFT on slabs in the DFT code, with no zero-point terms. A learned potential proposed the structures, r²SCAN+rVV10 converged them, and any other method is a single point on those. This sort of step missed our check against measurements. Against 3 measured activation energies of hydrides' and HCl's sticking on Si(001) and Ge(001), with zero-point terms added and the lowest of our mechanisms for each, r²SCAN+rVV10 was off by 0.33 eV on average (98% of their mean size), and too low in each. On the same structures the error was 0.26 eV (77%) in HSE06-D3(BJ), 0.21 eV (62%) in rev-vdW-DF2, 0.19 eV (57%) in RPBE. An apparent activation energy of sticking is only a rough measure of the saddle's energy from the gas. RPBE has no dispersion term, so can put a state that dispersion binds, as it does a large adsorbed molecule, far too high. The methods' agreement is therefore also counted without it."], "members": [{"member": "AlN, at two top atoms that face each other across a trough (bare Al and bare N)", "r²SCAN+rVV10": 0.37, "HSE06-D3(BJ)": 0.36, "rev-vdW-DF2": 0.32, "RPBE": 0.4, "ωB97M-V": 0.55}, {"member": "GaN, at two top atoms that face each other across a trough (bare Ga and bare N)", "note": "Its reaction energy is for the product in which GeH₃ goes to the Ga atom and H to the N atom, and its other values are for a path on which GeH₃ goes to the N atom and H to the Ga atom.", "r²SCAN+rVV10": 0.31, "HSE06-D3(BJ)": 0.28, "rev-vdW-DF2": 0.31, "RPBE": 0.4, "ωB97M-V": 0.39}, {"member": "InN, at two top atoms that face each other across a trough (bare In and bare N)", "note": "Its reaction energy is for the product in which GeH₃ goes to the In atom and H to the N atom, and its other values are for a path on which GeH₃ goes to the N atom and H to the In atom.", "r²SCAN+rVV10": 0.18, "HSE06-D3(BJ)": 0.15, "rev-vdW-DF2": 0.21, "RPBE": 0.31}], "agreement": {"margin": 0.03, "all methods but RPBE": {"on_each_member's_sign": {"agree": 3, "disagree": 0}, "on_each_pair's_order": {"agree": 2, "disagree": 0, "too_close_to_tell": 1}}, "all methods": {"on_each_member's_sign": {"agree": 3, "disagree": 0}, "on_each_pair's_order": {"agree": 2, "disagree": 0, "too_close_to_tell": 1}}, "HSE06-D3(BJ) against r²SCAN+rVV10": {"on_each_member's_sign": {"agree": 3, "disagree": 0}, "on_each_pair's_order": {"agree": 3, "disagree": 0}, "mean_difference": -0.0233, "mean_absolute_difference_as_percent_of_the_mean_size": 8.1, "mean_absolute_difference_in_changes_between_members_as_percent_of_their_mean_size": 10.5}, "rev-vdW-DF2 against r²SCAN+rVV10": {"on_each_member's_sign": {"agree": 3, "disagree": 0}, "on_each_pair's_order": {"agree": 2, "disagree": 0, "too_close_to_tell": 1}, "mean_difference": -0.00667, "mean_absolute_difference_as_percent_of_the_mean_size": 9.3, "mean_absolute_difference_in_changes_between_members_as_percent_of_their_mean_size": 42.1}, "ωB97M-V against r²SCAN+rVV10": {"on_each_member's_sign": {"agree": 2, "disagree": 0}, "on_each_pair's_order": {"agree": 1, "disagree": 0}, "mean_difference": 0.13, "mean_absolute_difference_as_percent_of_the_mean_size": 38.2, "mean_absolute_difference_in_changes_between_members_as_percent_of_their_mean_size": 166.7}, "RPBE against r²SCAN+rVV10": {"on_each_member's_sign": {"agree": 3, "disagree": 0}, "on_each_pair's_order": {"agree": 2, "disagree": 0, "too_close_to_tell": 1}, "mean_difference": 0.0833, "mean_absolute_difference_as_percent_of_the_mean_size": 29.1, "mean_absolute_difference_in_changes_between_members_as_percent_of_their_mean_size": 52.6}}}, {"quantity": "the largest rise on the whole way from the reactants to the products, any desorption included, in eV", "methods_and_checks": ["Plane-wave PAW DFT on slabs in the DFT code, with no zero-point terms. A learned potential proposed the structures, r²SCAN+rVV10 converged them, and any other method is a single point on those. This sort of step missed our check against measurements. Against 3 measured activation energies of hydrides' and HCl's sticking on Si(001) and Ge(001), with zero-point terms added and the lowest of our mechanisms for each, r²SCAN+rVV10 was off by 0.33 eV on average (98% of their mean size), and too low in each. On the same structures the error was 0.26 eV (77%) in HSE06-D3(BJ), 0.21 eV (62%) in rev-vdW-DF2, 0.19 eV (57%) in RPBE. An apparent activation energy of sticking is only a rough measure of the saddle's energy from the gas. RPBE has no dispersion term, so can put a state that dispersion binds, as it does a large adsorbed molecule, far too high. The methods' agreement is therefore also counted without it."], "members": [{"member": "AlN, at two top atoms that face each other across a trough (bare Al and bare N)", "r²SCAN+rVV10": 0.37, "HSE06-D3(BJ)": 0.36, "rev-vdW-DF2": 0.32, "RPBE": 0.4, "ωB97M-V": 0.55}, {"member": "GaN, at two top atoms that face each other across a trough (bare Ga and bare N)", "note": "Its reaction energy is for the product in which GeH₃ goes to the Ga atom and H to the N atom, and its other values are for a path on which GeH₃ goes to the N atom and H to the Ga atom.", "r²SCAN+rVV10": 0.31, "HSE06-D3(BJ)": 0.28, "rev-vdW-DF2": 0.31, "RPBE": 0.4, "ωB97M-V": 0.39}, {"member": "InN, at two top atoms that face each other across a trough (bare In and bare N)", "note": "Its reaction energy is for the product in which GeH₃ goes to the In atom and H to the N atom, and its other values are for a path on which GeH₃ goes to the N atom and H to the In atom.", "r²SCAN+rVV10": 0.18, "HSE06-D3(BJ)": 0.15, "rev-vdW-DF2": 0.21, "RPBE": 0.35}], "agreement": {"margin": 0.03, "all methods but RPBE": {"on_each_member's_sign": {"agree": 3, "disagree": 0}, "on_each_pair's_order": {"agree": 2, "disagree": 0, "too_close_to_tell": 1}}, "all methods": {"on_each_member's_sign": {"agree": 3, "disagree": 0}, "on_each_pair's_order": {"agree": 2, "disagree": 0, "too_close_to_tell": 1}}, "HSE06-D3(BJ) against r²SCAN+rVV10": {"on_each_member's_sign": {"agree": 3, "disagree": 0}, "on_each_pair's_order": {"agree": 3, "disagree": 0}, "mean_difference": -0.0233, "mean_absolute_difference_as_percent_of_the_mean_size": 8.1, "mean_absolute_difference_in_changes_between_members_as_percent_of_their_mean_size": 10.5}, "rev-vdW-DF2 against r²SCAN+rVV10": {"on_each_member's_sign": {"agree": 3, "disagree": 0}, "on_each_pair's_order": {"agree": 2, "disagree": 0, "too_close_to_tell": 1}, "mean_difference": -0.00667, "mean_absolute_difference_as_percent_of_the_mean_size": 9.3, "mean_absolute_difference_in_changes_between_members_as_percent_of_their_mean_size": 42.1}, "ωB97M-V against r²SCAN+rVV10": {"on_each_member's_sign": {"agree": 2, "disagree": 0}, "on_each_pair's_order": {"agree": 1, "disagree": 0}, "mean_difference": 0.13, "mean_absolute_difference_as_percent_of_the_mean_size": 38.2, "mean_absolute_difference_in_changes_between_members_as_percent_of_their_mean_size": 166.7}, "RPBE against r²SCAN+rVV10": {"on_each_member's_sign": {"agree": 3, "disagree": 0}, "on_each_pair's_order": {"agree": 2, "disagree": 0, "too_close_to_tell": 1}, "mean_difference": 0.0967, "mean_absolute_difference_as_percent_of_the_mean_size": 33.7, "mean_absolute_difference_in_changes_between_members_as_percent_of_their_mean_size": 73.7}}}, {"quantity": "the saddle's energy from the gas, in eV", "methods_and_checks": ["Plane-wave PAW DFT on slabs in the DFT code, with no zero-point terms. A learned potential proposed the structures, r²SCAN+rVV10 converged them, and any other method is a single point on those. This sort of step missed our check against measurements. Against 3 measured activation energies of hydrides' and HCl's sticking on Si(001) and Ge(001), with zero-point terms added and the lowest of our mechanisms for each, r²SCAN+rVV10 was off by 0.33 eV on average (98% of their mean size), and too low in each. On the same structures the error was 0.26 eV (77%) in HSE06-D3(BJ), 0.21 eV (62%) in rev-vdW-DF2, 0.19 eV (57%) in RPBE. An apparent activation energy of sticking is only a rough measure of the saddle's energy from the gas. RPBE has no dispersion term, so can put a state that dispersion binds, as it does a large adsorbed molecule, far too high. The methods' agreement is therefore also counted without it."], "members": [{"member": "AlN, at two top atoms that face each other across a trough (bare Al and bare N)", "r²SCAN+rVV10": -0.2, "HSE06-D3(BJ)": -0.33, "rev-vdW-DF2": -0.19, "RPBE": 0.33, "ωB97M-V": -0.02}, {"member": "GaN, at two top atoms that face each other across a trough (bare Ga and bare N)", "note": "Its reaction energy is for the product in which GeH₃ goes to the Ga atom and H to the N atom, and its other values are for a path on which GeH₃ goes to the N atom and H to the Ga atom.", "r²SCAN+rVV10": -0.18, "HSE06-D3(BJ)": -0.29, "rev-vdW-DF2": -0.11, "RPBE": 0.43, "ωB97M-V": -0.08}, {"member": "InN, at two top atoms that face each other across a trough (bare In and bare N)", "note": "Its reaction energy is for the product in which GeH₃ goes to the In atom and H to the N atom, and its other values are for a path on which GeH₃ goes to the N atom and H to the In atom.", "r²SCAN+rVV10": -0.27, "HSE06-D3(BJ)": -0.39, "rev-vdW-DF2": -0.16, "RPBE": 0.35}], "agreement": {"margin": 0.03, "all methods but RPBE": {"on_each_member's_sign": {"agree": 2, "disagree": 0, "too_close_to_tell": 1}, "on_each_pair's_order": {"agree": 1, "disagree": 1, "too_close_to_tell": 1}}, "all methods": {"on_each_member's_sign": {"agree": 0, "disagree": 3}, "on_each_pair's_order": {"agree": 1, "disagree": 1, "too_close_to_tell": 1}}, "HSE06-D3(BJ) against r²SCAN+rVV10": {"on_each_member's_sign": {"agree": 3, "disagree": 0}, "on_each_pair's_order": {"agree": 2, "disagree": 0, "too_close_to_tell": 1}, "mean_difference": -0.12, "mean_absolute_difference_as_percent_of_the_mean_size": 55.4, "mean_absolute_difference_in_changes_between_members_as_percent_of_their_mean_size": 22.2}, "rev-vdW-DF2 against r²SCAN+rVV10": {"on_each_member's_sign": {"agree": 3, "disagree": 0}, "on_each_pair's_order": {"agree": 1, "disagree": 0, "too_close_to_tell": 2}, "mean_difference": 0.0633, "mean_absolute_difference_as_percent_of_the_mean_size": 29.2, "mean_absolute_difference_in_changes_between_members_as_percent_of_their_mean_size": 111.1}, "ωB97M-V against r²SCAN+rVV10": {"on_each_member's_sign": {"agree": 1, "disagree": 0, "too_close_to_tell": 1}, "on_each_pair's_order": {"agree": 0, "disagree": 0, "too_close_to_tell": 1}, "mean_difference": 0.14, "mean_absolute_difference_as_percent_of_the_mean_size": 73.7, "mean_absolute_difference_in_changes_between_members_as_percent_of_their_mean_size": null}, "RPBE against r²SCAN+rVV10": {"on_each_member's_sign": {"agree": 0, "disagree": 3}, "on_each_pair's_order": {"agree": 1, "disagree": 0, "too_close_to_tell": 2}, "mean_difference": 0.587, "mean_absolute_difference_as_percent_of_the_mean_size": 270.8, "mean_absolute_difference_in_changes_between_members_as_percent_of_their_mean_size": 100.0}}}, {"quantity": "the adsorption energy, in eV", "methods_and_checks": ["Plane-wave PAW DFT on slabs in the DFT code, with no zero-point terms. A learned potential proposed the structures, r²SCAN+rVV10 converged them, and any other method is a single point on those. This sort of step missed our check against measurements. Against 3 measured activation energies of hydrides' and HCl's sticking on Si(001) and Ge(001), with zero-point terms added and the lowest of our mechanisms for each, r²SCAN+rVV10 was off by 0.33 eV on average (98% of their mean size), and too low in each. On the same structures the error was 0.26 eV (77%) in HSE06-D3(BJ), 0.21 eV (62%) in rev-vdW-DF2, 0.19 eV (57%) in RPBE. An apparent activation energy of sticking is only a rough measure of the saddle's energy from the gas. RPBE has no dispersion term, so can put a state that dispersion binds, as it does a large adsorbed molecule, far too high. The methods' agreement is therefore also counted without it."], "members": [{"member": "AlN, at two top atoms that face each other across a trough (bare Al and bare N)", "r²SCAN+rVV10": -0.57, "HSE06-D3(BJ)": -0.69, "rev-vdW-DF2": -0.51, "RPBE": -0.07, "ωB97M-V": -0.57}, {"member": "GaN, at two top atoms that face each other across a trough (bare Ga and bare N)", "note": "Its reaction energy is for the product in which GeH₃ goes to the Ga atom and H to the N atom, and its other values are for a path on which GeH₃ goes to the N atom and H to the Ga atom.", "r²SCAN+rVV10": -0.5, "HSE06-D3(BJ)": -0.57, "rev-vdW-DF2": -0.42, "RPBE": 0.03, "ωB97M-V": -0.47}, {"member": "InN, at two top atoms that face each other across a trough (bare In and bare N)", "note": "Its reaction energy is for the product in which GeH₃ goes to the In atom and H to the N atom, and its other values are for a path on which GeH₃ goes to the N atom and H to the In atom.", "r²SCAN+rVV10": -0.46, "HSE06-D3(BJ)": -0.54, "rev-vdW-DF2": -0.37, "RPBE": 0.04}], "agreement": {"margin": 0.03, "all methods but RPBE": {"on_each_member's_sign": {"agree": 3, "disagree": 0}, "on_each_pair's_order": {"agree": 2, "disagree": 0, "too_close_to_tell": 1}}, "all methods": {"on_each_member's_sign": {"agree": 1, "disagree": 1, "too_close_to_tell": 1}, "on_each_pair's_order": {"agree": 2, "disagree": 0, "too_close_to_tell": 1}}, "HSE06-D3(BJ) against r²SCAN+rVV10": {"on_each_member's_sign": {"agree": 3, "disagree": 0}, "on_each_pair's_order": {"agree": 2, "disagree": 0, "too_close_to_tell": 1}, "mean_difference": -0.09, "mean_absolute_difference_as_percent_of_the_mean_size": 17.6, "mean_absolute_difference_in_changes_between_members_as_percent_of_their_mean_size": 45.5}, "rev-vdW-DF2 against r²SCAN+rVV10": {"on_each_member's_sign": {"agree": 3, "disagree": 0}, "on_each_pair's_order": {"agree": 3, "disagree": 0}, "mean_difference": 0.0767, "mean_absolute_difference_as_percent_of_the_mean_size": 15.0, "mean_absolute_difference_in_changes_between_members_as_percent_of_their_mean_size": 27.3}, "ωB97M-V against r²SCAN+rVV10": {"on_each_member's_sign": {"agree": 2, "disagree": 0}, "on_each_pair's_order": {"agree": 1, "disagree": 0}, "mean_difference": 0.015, "mean_absolute_difference_as_percent_of_the_mean_size": 2.8, "mean_absolute_difference_in_changes_between_members_as_percent_of_their_mean_size": 42.9}, "RPBE against r²SCAN+rVV10": {"on_each_member's_sign": {"agree": 1, "disagree": 1, "too_close_to_tell": 1}, "on_each_pair's_order": {"agree": 2, "disagree": 0, "too_close_to_tell": 1}, "mean_difference": 0.51, "mean_absolute_difference_as_percent_of_the_mean_size": 100.0, "mean_absolute_difference_in_changes_between_members_as_percent_of_their_mean_size": 27.3}}}, {"quantity": "the reaction energy, in eV", "methods_and_checks": ["Plane-wave PAW DFT on slabs in the DFT code, with no zero-point terms. A learned potential proposed the structures, r²SCAN+rVV10 converged them, and any other method is a single point on those. This sort of step missed our check against measurements. Against 3 measured activation energies of hydrides' and HCl's sticking on Si(001) and Ge(001), with zero-point terms added and the lowest of our mechanisms for each, r²SCAN+rVV10 was off by 0.33 eV on average (98% of their mean size), and too low in each. On the same structures the error was 0.26 eV (77%) in HSE06-D3(BJ), 0.21 eV (62%) in rev-vdW-DF2, 0.19 eV (57%) in RPBE. An apparent activation energy of sticking is only a rough measure of the saddle's energy from the gas. RPBE has no dispersion term, so can put a state that dispersion binds, as it does a large adsorbed molecule, far too high. The methods' agreement is therefore also counted without it."], "members": [{"member": "AlN, at two top atoms that face each other across a trough (bare Al and bare N)", "r²SCAN+rVV10": -1.96, "HSE06-D3(BJ)": -2.17, "rev-vdW-DF2": -1.84, "RPBE": -1.37, "ωB97M-V": -1.93}, {"member": "GaN, at two top atoms that face each other across a trough (bare Ga and bare N)", "note": "Its reaction energy is for the product in which GeH₃ goes to the Ga atom and H to the N atom, and its other values are for a path on which GeH₃ goes to the N atom and H to the Ga atom.", "r²SCAN+rVV10": -1.79, "HSE06-D3(BJ)": -1.97, "rev-vdW-DF2": -1.65, "RPBE": -1.2, "ωB97M-V": -1.83}, {"member": "InN, at two top atoms that face each other across a trough (bare In and bare N)", "note": "Its reaction energy is for the product in which GeH₃ goes to the In atom and H to the N atom, and its other values are for a path on which GeH₃ goes to the N atom and H to the In atom.", "r²SCAN+rVV10": -2.2, "HSE06-D3(BJ)": -2.39, "rev-vdW-DF2": -2.0, "RPBE": -1.61}], "agreement": {"margin": 0.03, "all methods but RPBE": {"on_each_member's_sign": {"agree": 3, "disagree": 0}, "on_each_pair's_order": {"agree": 3, "disagree": 0}}, "all methods": {"on_each_member's_sign": {"agree": 3, "disagree": 0}, "on_each_pair's_order": {"agree": 3, "disagree": 0}}, "HSE06-D3(BJ) against r²SCAN+rVV10": {"on_each_member's_sign": {"agree": 3, "disagree": 0}, "on_each_pair's_order": {"agree": 3, "disagree": 0}, "mean_difference": -0.193, "mean_absolute_difference_as_percent_of_the_mean_size": 9.7, "mean_absolute_difference_in_changes_between_members_as_percent_of_their_mean_size": 7.3}, "rev-vdW-DF2 against r²SCAN+rVV10": {"on_each_member's_sign": {"agree": 3, "disagree": 0}, "on_each_pair's_order": {"agree": 3, "disagree": 0}, "mean_difference": 0.153, "mean_absolute_difference_as_percent_of_the_mean_size": 7.7, "mean_absolute_difference_in_changes_between_members_as_percent_of_their_mean_size": 19.5}, "ωB97M-V against r²SCAN+rVV10": {"on_each_member's_sign": {"agree": 2, "disagree": 0}, "on_each_pair's_order": {"agree": 1, "disagree": 0}, "mean_difference": -0.005, "mean_absolute_difference_as_percent_of_the_mean_size": 1.9, "mean_absolute_difference_in_changes_between_members_as_percent_of_their_mean_size": 41.2}, "RPBE against r²SCAN+rVV10": {"on_each_member's_sign": {"agree": 3, "disagree": 0}, "on_each_pair's_order": {"agree": 3, "disagree": 0}, "mean_difference": 0.59, "mean_absolute_difference_as_percent_of_the_mean_size": 29.7, "mean_absolute_difference_in_changes_between_members_as_percent_of_their_mean_size": 0.0}}}]}